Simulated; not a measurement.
{"formula": "C5H3NO5", "space_group": "C2/c", "property": "electric field gradients and quadrupole couplings", "method": {"name": "r²SCAN+rVV10", "program": "dft", "known_error": "In our tests on 74 crystals, 83 quadrupole couplings of various elements lay typically 10% from the measured ones, and within 25% four times in five, though small ones can be far off."}, "notes": ["The gradients are for atoms at rest. Vzz is the tensor's principal value of largest size. A coupling is the size of eQVzz/h, for the isotope's tabulated quadrupole moment Q (Stone, IAEA, INDC(NDS)-0833, 2021). A site's number counts its element's sites in the structure's order.", "Our tests had no ²H, and no ¹⁴N in a molecule. Where water or a CH₃, NH₃ or NH₄ group turns, a measured coupling is an average, and can be far smaller.", "The remaining notes are on the crystal's structure and ground state.", "In a crystal of molecules, the gap in r²SCAN+rVV10 was typically 35 to 45% narrower than by G₀W₀ in our tests."], "caution": "Some of these results are doubtful; see the notes after them.", "values": {"sites": {"C1": {"Vzz_1e21_V_per_m2": 3.27, "asymmetry": 0.68}, "C2": {"Vzz_1e21_V_per_m2": 3.28, "asymmetry": 0.85}, "C3": {"Vzz_1e21_V_per_m2": 2.91, "asymmetry": 0.34}, "C4": {"Vzz_1e21_V_per_m2": 3.18, "asymmetry": 0.07}, "C5": {"Vzz_1e21_V_per_m2": 2.88, "asymmetry": 0.46}, "H1": {"Vzz_1e21_V_per_m2": 2.14, "asymmetry": 0.17, "isotope": "2H", "quadrupole_coupling_size_MHz": 0.148, "highest_NQR_line_MHz": 0.117}, "H2": {"Vzz_1e21_V_per_m2": 2.9, "asymmetry": 0.03, "isotope": "2H", "quadrupole_coupling_size_MHz": 0.2, "highest_NQR_line_MHz": 0.152}, "H3": {"Vzz_1e21_V_per_m2": 2.88, "asymmetry": 0.05, "isotope": "2H", "quadrupole_coupling_size_MHz": 0.199, "highest_NQR_line_MHz": 0.152}, "O1": {"Vzz_1e21_V_per_m2": 12.4, "asymmetry": 0.15, "isotope": "17O", "quadrupole_coupling_size_MHz": 7.68, "highest_NQR_line_MHz": 2.29}, "O2": {"Vzz_1e21_V_per_m2": -12.6, "asymmetry": 0.49, "isotope": "17O", "quadrupole_coupling_size_MHz": 7.82, "highest_NQR_line_MHz": 2.25}, "O3": {"Vzz_1e21_V_per_m2": 13.9, "asymmetry": 0.18, "isotope": "17O", "quadrupole_coupling_size_MHz": 8.61, "highest_NQR_line_MHz": 2.57}, "O4": {"Vzz_1e21_V_per_m2": -21.8, "asymmetry": 0.74, "isotope": "17O", "quadrupole_coupling_size_MHz": 13.5, "highest_NQR_line_MHz": 3.73}, "O5": {"Vzz_1e21_V_per_m2": -21.7, "asymmetry": 0.77, "isotope": "17O", "quadrupole_coupling_size_MHz": 13.4, "highest_NQR_line_MHz": 3.69}, "N": {"Vzz_1e21_V_per_m2": -1.46, "asymmetry": 0.82, "Vzz_axis": "at 61° to its shortest bond (to O)", "isotope": "14N", "quadrupole_coupling_size_MHz": 0.724, "highest_NQR_line_MHz": 0.691}}}, "structure": {"cell": {"a": 21.139, "b": 5.628, "c": 10.333, "beta": 108.18}, "sites": [["C", "8f", 0.0561, 0.2263, 0.1071], ["C", "8f", 0.0995, 0.398, 0.198], ["C", "8f", 0.1259, 0.3941, 0.3372], ["C", "8f", 0.1607, 0.2916, 0.7529], ["C", "8f", 0.1661, 0.4019, 0.8738], ["H", "8f", 0.0078, 0.1473, 0.9243], ["H", "8f", 0.1177, 0.2593, 0.4043], ["H", "8f", 0.195, 0.3436, 0.9741], ["O", "8f", 0.0379, 0.2787, 0.9776], ["O", "8f", 0.0403, 0.0454, 0.157], ["O", "8f", 0.1205, 0.4076, 0.6447], ["O", "8f", 0.1773, 0.0118, 0.6078], ["O", "8f", 0.23, 0.018, 0.3252], ["N", "8f", 0.1912, 0.0825, 0.7261]], "relaxed_in": "r²SCAN+rVV10", "starting_structure": "a measured one from the Crystallography Open Database"}, "ground_state": {"method": "r²SCAN+rVV10", "program": "dft", "energy_above_hull_meV_per_atom": 466, "magnetic_order": "none"}, "notes_on_the_results": {"notes": ["By Löwdin's projections, N's p orbital along the axis of Vzz holds 1.12 electrons, and the two across it 1.07 each on average. These counts move charge from anions to cations, so they compare only between sites with like neighbours, and to about 0.03 electron. So small an imbalance says little about the gradient.", "Where the asymmetry is near 1, Vzz's sign and axis say little.", "The remaining notes are on the crystal's structure and ground state.", "Its volume ends 5% smaller than in the measured structure from which it began. The calculation leaves out thermal and zero-point expansion."]}, "run_times": {"this_property": ["r²SCAN+rVV10 single point with electric field gradients (56 atoms, 80 k-points): 23 s on 16 vCPUs (Intel Xeon).", "r²SCAN+rVV10 single point (56 atoms, 80 k-points): 30 s on 16 vCPUs (AMD EPYC).", "Together these used 14 vCPU-minutes."]}}